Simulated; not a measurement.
{"material": "amorphous Zr₆₃Si₂₃Ba₁₄ oxide", "nominal_atomic_percent": {"Ba": 4.9, "O": 65.03, "Si": 8.04, "Zr": 22.03}, "how_its_cells_were_made": "The learned potential PET-MAD-S 1.6 cooled 6 melts of about 100 atoms (starting temperature 3900 to 4400 K) at 87 to 98 K/ps, with its pressure corrected to DFT's, to 45% of their starting temperature, and then to 300 K in a few ps. VASP, in r²SCAN+rVV10 without spin, then relaxed each glass's atoms and volume at 0 K. Springs kept the hot anions from pairing. So fast a quench leaves more disorder than a real glass has, and the composition may really crystallise or unmix.", "cell": "Number 3 of 6. One cell's values scatter about the glass's.", "atoms_in_the_cell": {"Ba": 5, "O": 65, "Si": 8, "Zr": 22}, "structure": {"method": "A learned potential's quench, last relaxed in r²SCAN+rVV10 by our DFT code.", "cubic_cell_side_angstrom": 11.353, "positions_angstrom": {"Ba": [[2.68, 4.3, 2.17], [7.71, 10.26, 1.48], [2.99, 3.7, 7.98], [6.45, 4.39, 2.24], [8.6, 8.3, 8.93]], "O": [[2.41, 10.24, 8.4], [1.89, 1.61, 1.6], [10.16, 5.99, 9.35], [5.15, 5.95, 0.32], [8.04, 10.58, 5.46], [9.44, 8.94, 0.11], [0.08, 5.15, 0.96], [2.04, 10.91, 4.97], [7.56, 5.8, 9.74], [4.14, 2.64, 0.58], [9.01, 3.69, 1.74], [5.5, 9.12, 0.91], [5.93, 8.01, 9.39], [5.36, 0.38, 0.01], [11.08, 2.51, 0.3], [0.58, 4.04, 3.83], [9.94, 6.38, 3.59], [6.91, 1.9, 3.4], [2.96, 10.98, 10.88], [10.73, 5.03, 5.98], [3.33, 8.87, 6.03], [6.9, 6.35, 4.61], [9.21, 7.72, 5.74], [1.12, 0.94, 9.26], [4.5, 3.22, 3.6], [7.0, 2.95, 0.03], [0.7, 8.3, 5.41], [1.87, 6.64, 3.78], [5.12, 4.02, 9.35], [4.3, 0.28, 3.05], [4.8, 6.41, 2.93], [4.35, 2.09, 6.35], [1.75, 5.5, 9.96], [5.52, 8.57, 4.25], [4.02, 6.56, 8.4], [3.02, 8.82, 2.72], [4.35, 6.6, 5.6], [5.0, 10.14, 8.25], [10.84, 10.3, 3.89], [8.43, 5.11, 7.42], [0.12, 11.27, 6.72], [3.8, 1.2, 8.97], [6.7, 8.06, 6.83], [6.57, 1.23, 8.98], [5.02, 11.03, 5.54], [9.01, 0.81, 10.09], [0.37, 8.27, 2.28], [9.28, 3.74, 9.81], [9.46, 1.13, 5.04], [0.57, 2.53, 6.03], [9.28, 1.66, 7.38], [0.05, 11.23, 0.88], [0.69, 8.52, 10.25], [3.67, 8.26, 10.63], [0.43, 3.45, 8.71], [6.91, 1.41, 6.21], [8.57, 8.76, 3.38], [11.04, 1.66, 2.9], [8.82, 1.12, 1.6], [1.93, 4.88, 5.96], [7.19, 10.27, 10.12], [2.38, 6.88, 1.22], [8.15, 10.91, 7.8], [8.86, 4.02, 4.22], [1.65, 7.7, 7.62]], "Si": [[8.38, 0.63, 6.38], [2.53, 0.19, 9.39], [1.86, 7.66, 2.54], [0.57, 4.09, 5.46], [0.3, 1.4, 1.37], [8.82, 5.08, 9.0], [7.79, 0.16, 9.27], [5.38, 6.9, 4.37]], "Zr": [[10.41, 8.33, 4.09], [5.24, 1.7, 4.48], [5.56, 5.96, 9.76], [5.45, 2.33, 10.41], [11.16, 1.75, 7.89], [2.15, 7.39, 9.56], [3.7, 0.8, 1.16], [5.29, 0.68, 7.35], [11.22, 9.3, 0.48], [8.94, 2.36, 0.05], [5.14, 9.83, 10.36], [3.81, 10.04, 4.34], [8.84, 2.13, 3.36], [0.13, 0.54, 4.68], [10.46, 4.78, 2.62], [4.93, 8.22, 7.49], [7.51, 8.79, 5.09], [2.25, 6.87, 5.78], [8.87, 5.61, 5.5], [11.34, 4.6, 10.3], [4.34, 7.57, 1.2], [1.48, 9.74, 6.7]]}}, "density": {"method": "The volume that VASP's r²SCAN+rVV10 gave after the learned potential's quench.", "known_error": "It was 4% from the measured density (root mean square) in 45 oxide glasses and dense films.", "g_per_cm3": 4.49}, "thermal_conductivity": {"method": "Calculated by the harmonic theory of Allen and Feldman, in r²SCAN+rVV10 without spin, by our plane-wave PAW DFT code. That relaxed the cell's atoms again at its volume, to 0.003 eV/Å, and found its force constants by perturbation theory, at 500 eV and Γ. They were interpolated to 4×4×4 wavevectors, with the long-ranged forces of the Born charges. A mode's diffusivity sums its couplings to the others by the heat flux, and we gave that sum's delta function a Gaussian's standard deviation of 1.1 meV, which is four spacings of the lower half of the modes. The modes have Bose–Einstein statistics, and the structure is frozen at every temperature. Anharmonicity, the long free paths of sound waves, any electrons' heat and a film's interfaces are left out.", "known_error": "It usually reads low, and it failed its check on films. For about 55 bulk oxide glasses at room temperature, it gave a median 0.8 of the measured value, and 0.65 to 1.1 for eight in ten. About a quarter of those were measured as diffusivities, which we multiplied by our own heat capacities. For 19 oxide and nitride films the median was 0.8 too, but that range was 0.5 to 1.6, and it predicted the changes between one laboratory's films no better than assuming none. In–Zn and In–Ga–Zn oxides read 0.45 to 0.75, and no oxide of Hf or Zr could be checked. Other temperatures are nearly unchecked, and the cold values can be much lower still, as Si₃N₄'s was at 100 K.", "at_300_k_w_per_m_k": 0.699, "along_x_y_and_z_at_300_k_w_per_m_k": [0.691, 0.662, 0.745], "by_temperature_w_per_m_k": {"100 K": 0.368, "150 K": 0.497, "200 K": 0.587, "250 K": 0.652, "300 K": 0.699, "400 K": 0.759, "500 K": 0.794, "600 K": 0.815}}, "dielectric_response": {"method": "Perturbation theory in r²SCAN+rVV10 by our DFT code, on a shifted 2×2×2 mesh, with the ions' part from the harmonic modes at Γ. One soft mode can dominate that part in a cell.", "known_error": "These weren't themselves checked against measurements. In 356 oxide cells both constants were a median 2% above those of a method in VASP, whose static constant erred by about 25% against measured oxides. That one was 1.6 to 1.8 times too high for five of nine films with much La or Zr, and only 0.4 to 0.6 of the four highest measured constants, those of Nb₂O₅, SrTa₂O₆, LaLuO₃ and a bismuth borate.", "electronic_dielectric_constant": 3.62, "static_dielectric_constant": 13.9, "mean_born_charges_e": {"Ba": 2.8, "O": -2.29, "Si": 3.59, "Zr": 4.82}}, "run_times": ["r²SCAN+rVV10 relaxation, perturbation theory with a field and Allen–Feldman sums in our DFT code (100 atoms): 527 s on 16 vCPUs (AMD EPYC)."]}